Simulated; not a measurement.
{"formula": "Pt2SnS6", "space_group": "C2/m", "property": "point defect", "of": {"defect": "interstitial H"}, "method": {"name": "DD-RSH-CAM supercell at one k-point, with the atoms held where r²SCAN+rVV10 left them after a search in PBEsol, and corrected for its size", "program": "VASP 6.6.1, with our DFT code for the band gap and the permittivities, and pydefect 0.10.1 for the correction"}, "notes": ["Charges from +1 to −1 were calculated, in a supercell of 54 atoms whose images lie 10.7 Å apart. There, at one mean-value k-point, away from Γ, VASP relaxed eleven defect structures with PBEsol, and then, with r²SCAN+rVV10, the best at each charge that the defect held. A relaxation stops, often at its first step in the second functional, once it is predicted to gain under 4 meV more in the first or 8 meV in the second, and that gain is counted. One that runs out of steps may have up to 50 meV left. The size correction (after Kumagai and Oba) uses a static permittivity of 6.4 to 16.0 by axis.", "Only its likeliest places were calculated, so a lower one may have been missed. Only the nearest neighbours are listed, so longer bonds may be left out.", "The remaining notes are on the crystal's structure and ground state.", "The gap in r²SCAN+rVV10 is typically 20 to 30% too narrow, by our tests."], "caution": "Some of these results are doubtful; see the notes after them.", "values": {"host_band_gap_eV": 1.99, "stable_charges": [1, 0, -1], "transition_levels": [{"charges": "+1/0", "above_valence_band_eV": 1.2, "below_conduction_band_eV": 0.8}, {"charges": "0/-1", "above_valence_band_eV": 1.33, "below_conduction_band_eV": 0.67}]}, "structure": {"cell": {"a": 11.417, "b": 3.579, "c": 9.937, "beta": 113.78}, "sites": [["Pt", "4i", 0.3312, 0, 0.6641], ["Sn", "2a", 0, 0, 0], ["S", "4i", 0.0165, 0, 0.2647], ["S", "4i", 0.3206, 0, 0.42], ["S", "4i", 0.3257, 0, 0.9016]], "relaxed_in": "r²SCAN+rVV10", "starting_structure": "a calculated one from the Alexandria database"}, "ground_state": {"method": "r²SCAN+rVV10", "program": "our DFT code", "energy_above_hull_meV_per_atom": 0, "magnetic_order": "none"}, "notes_on_the_results": {"notes": ["VASP then ran DD-RSH-CAM on four of the defect's structures and on the perfect cell, with the atoms held. Those are the states that were stable in r²SCAN or might become so, and the hybrid hasn't tested any other charge. The valence-band top is the perfect cell's highest level, moved by r²SCAN's step from its k-point to the true top, and the gap of 2.0 eV is DD-RSH-CAM's by our DFT code. These values leave out spin–orbit coupling, which widens the ground state's gap by 0.02 eV. DD-RSH-CAM's share of exact exchange falls from 100% at short range to 10% at long range, which is the inverse of the crystal's electronic permittivity, and is half way between at 0.4 Å. Where a band edge is made of d levels whose shell isn't full, DD-RSH-CAM's gap can be far too wide: by 1 to 3 eV in the monoxides from MnO to NiO (Liu et al., 2020, J. Phys.: Condens. Matter 32, 015502). In our tests it is 0.7 eV too wide in TiO₂, whose shell is empty, and in LiCoO₂, whose cobalt has no moment, it is 6.5 eV where HSE06 gives 4.2.", "As the Fermi level rises through the gap, the defect's charge goes from +1 to 0, then −1. (+1/0) lies 1.20 eV above the valence-band top and 0.80 eV below the conduction-band bottom. (0/−1) lies 1.33 eV above the valence-band top and 0.67 eV below the conduction-band bottom.", "Counting from the valence-band top, the study from r²SCAN+rVV10's energies, in HSE06's gap of 1.9 eV, has (+1/0) at 1.24 eV; (0/−1) at 1.33 eV. That puts (+1/0) 0.69 eV and (0/−1) 0.59 eV below HSE06's conduction-band bottom.", "At a charge of +1, it has 1 S at 1.34 Å. At a charge of 0, with one unpaired electron and 83% of the atoms' spin on one Pt and one S, it has 1 S at 1.35 Å. At a charge of −1, it has 1 S at 1.36 Å.", "The charge 0 is stable by only 0.07 eV, which is within this method's error, so it may not be stable at all."], "on_the_method": {"known_error": "This sort of defect wasn't checked systematically, but donors' levels deeper than 0.1 eV were 0.4 eV from measured ones on average, and anion vacancies' 0.2 eV."}}, "run_times": {"this_property": ["Our DFT code, r²SCAN DFPT permittivity and Born charges with their ground state (9 atoms, 120 k-points, further k-points of its own for the field's response): 32 s on 16 vCPUs (AMD EPYC).", "Our DFT code, RPA@r²SCAN dielectric matrix at one q-point with its ground state (9 atoms, 3 k-points, 775 empty bands, 150 eV screening cutoff): 12 s on 16 vCPUs (Intel Xeon).", "Our DFT code, DD-RSH-CAM single point (9 atoms, 120 k-points): 1.8 min on 16 vCPUs (Intel Xeon).", "Our DFT code, DD-RSH-CAM's screened stand-in single point with band energies (9 atoms, 120 k-points, bands at 9 k-points): 3.4 min on 16 vCPUs (Intel Xeon).", "Our DFT code, r²SCAN single point, 2 runs (9 atoms): 9 s (54 k-points) and 17 s (240 k-points) on 4 vCPUs (AMD EPYC).", "Our DFT code, r²SCAN single point with band energies, 4 runs (9 atoms, 54 k-points): from 10 s (bands at 15 k-points) to 17 s (bands at 103 k-points) on 4 vCPUs (AMD EPYC), summing to 50 s.", "Our DFT code, HSE06 single point with band energies (9 atoms, 120 k-points, bands at 8 k-points): 2.9 min on 16 vCPUs (Intel Xeon).", "Our DFT code, r²SCAN single point with band energies (9 atoms, 135 k-points, bands at 4 k-points): 14 s on 4 vCPUs (Intel Xeon).", "Our DFT code, r²SCAN DFPT Γ-point phonons, permittivity and Born charges with their ground state (9 atoms, 120 k-points, further k-points of its own for the field's response): 1.8 min on 16 vCPUs (Intel Xeon).", "pydefect, finite-size charge corrections, 17 runs: 2 to 5 s each on 4 vCPUs (Intel Xeon), summing to 58 s.", "Its runs, timed or not, include those on the perfect crystal, and the semilocal search for the defect's structures."]}}